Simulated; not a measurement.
{"formula": "Fe3Ni5", "space_group": "Cmmm", "property": "orbital make-up of the electronic states", "method": {"name": "r²SCAN, with Löwdin's projections of the states", "program": "our DFT code", "known_error": "In our tests on 61 crystals, our DFT code and VASP agreed within 0.05 eV on a centre and 1 point on a share nine times in ten, but another choice of orbitals often changes a share by 10 to 60% of itself, and typically moves a centre by 0.1 eV, or by 0.3 for an early metal's d and 0.7 for a metal's p."}, "notes": ["Our DFT code projects the states on free atoms' orbitals, made orthogonal by Löwdin's method, and our own script averages over energy, so counts and shares are approximate.", "A shell's centre is the mean energy of the middle 80% of its filled states, over all its element's atoms, and its marks are the means around their 10% and 90% points. Its count includes its share of the bonds, so a formally empty shell has one too.", "Energies are from the Fermi level, and states are counted down to −12 eV. A shell may have gaps between its marks, so its centre is a mean and needn't be a level. Weight in a distant band can pull a mark far out, and the centre too.", "Densities of states are of both spins, and are converged to about 5%, except beside narrow peaks and in dips. Those at the Fermi level are averaged over about 0.1 eV, so beside a steep edge they take in its tail.", "The rest of the states lies in shells that aren't named, such as most elements' outer s, or in no orbital, as between the atoms. Most metals' empty p shells aren't projected on, so their neighbours' counts and shares take in part of that weight.", "The remaining notes are on the crystal's structure and ground state.", "r²SCAN puts the magnetic metals Cr, Fe and Co too low in energy beside many of their compounds, so one that has been made can seem unstable, most of all where that element is among its competing phases.", "r²SCAN can give a metal moments that are too large, or that the real one lacks, and can choose the wrong order."], "structure": {"cell": {"a": 7.062, "b": 7.113, "c": 3.51}, "sites": [["Fe", "2a", 0, 0, 0], ["Fe", "4j", 0, 0.2541, 0.5], ["Ni", "2b", 0.5, 0, 0], ["Ni", "4e", 0.25, 0.25, 0], ["Ni", "4h", 0.2502, 0, 0.5]], "relaxed_in": "r²SCAN", "starting_structure": "a calculated one from the Alexandria database"}, "values": {"filled_shells": {"Fe 3d": {"electrons_per_atom": 6.7, "centre_eV": -3.29, "lower_mark_eV": -5.3, "upper_mark_eV": -1.1}, "Ni 3d": {"electrons_per_atom": 8.8, "centre_eV": -2.46, "lower_mark_eV": -4.4, "upper_mark_eV": -1.1}}, "states_at_the_fermi_level_per_eV_per_atom": 0.51, "mean_states_per_eV_per_atom_in_ranges_from_the_fermi_level": {"−1.5 to 0 eV": 1.21, "−0.3 to 0 eV": 0.51, "0 to 0.3 eV": 0.68, "0 to 1.5 eV": 0.86}, "shares_at_the_fermi_level_percent": {"Ni 3d": 53, "Fe 3d": 29, "the rest": 18}, "states_at_the_fermi_level_per_eV_per_atom_of_its_element": {"Fe 3d": 0.39, "Ni 3d": 0.44}}, "ground_state": {"method": "r²SCAN", "program": "our DFT code", "energy_above_hull_meV_per_atom": 13, "magnetic_order": "ferromagnetic"}, "notes_on_the_results": {"notes": ["Within 1.5 eV of the Fermi level the density of states, per eV and atom and averaged over about 0.1 eV, is highest (3.38) at −1.45 eV. Within 1.5 eV of the Fermi level it is lowest (0.47) at −0.10 eV."]}, "run_times": {"this_property": ["Our DFT code, r²SCAN single point with density of states (8 atoms, 490 k-points, 3,211-point k-mesh for the density of states, spin-polarised): 40 s on 16 vCPUs (AMD EPYC)."]}}